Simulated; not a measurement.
{"formula": "K3V5O14", "space_group": "P31m", "property": "quasiparticle band gap", "method": {"name": "G₀W₀ from r²SCAN with the DFT code's correction for the incomplete basis, without phonons or spin–orbit coupling", "program": "The DFT code, with the basis correction from", "known_error": "In our tests on 28 compounds of Ti, V or Cr, G₀W₀ from r²SCAN with the basis correction and the self-energy's diagonal alone missed 9 measured band gaps by 0.3 eV on average (by 6% in the median) and by 0.9 at worst, and was too wide in 7 and too narrow in 2. It lay from 0.27 eV below to 2.61 eV above the 19 measured optical gaps, which excitons can lower, and differed from them by 32% in the median. Spin–orbit coupling was included in 24 of those tests."}, "notes": ["Excitons absorb light below this gap: by some tens of meV in a covalent semiconductor, by up to several tenths of an eV in an oxide, and by 1 to 4 eV where molecular ions or separate groups, such as NO₂⁻ or VO₄³⁻, hold them."], "caution": "Some of these results are doubtful; see the notes after them.", "structure": {"cell": {"a": 8.645, "c": 5.063}, "sites": [["K", "3c", 0.3909, 0, 0], ["V", "2b", "1/3", "2/3", 0.4677], ["V", "3c", 0.7712, 0, 0.4791], ["O", "2b", "1/3", "2/3", 0.7893], ["O", "3c", 0.1685, 0, 0.4097], ["O", "3c", 0.7512, 0, 0.7929], ["O", "6d", 0.1684, 0.7071, 0.3498]], "relaxed_in": "r²SCAN", "starting_structure": "a measured one from the Crystallography Open Database"}, "values": {"band_gap_eV": 3.55, "gap_type": "indirect, but nearly direct", "valence_top_at": "M", "conduction_bottom_at": "Γ", "least_direct_gap_eV": 3.61, "least_direct_gap_at": "Γ", "numerical_error_eV": 0.25, "quasiparticle_weight_at_valence_top": 0.71, "quasiparticle_weight_at_conduction_bottom": 0.71, "gap_between_the_same_states_in_r²SCAN_eV": 2.47, "gap_between_the_same_states_with_bare_exchange_eV": 14.0}, "ground_state": {"method": "r²SCAN", "program": "dft", "energy_above_hull_meV_per_atom": 0, "band_gap_eV": 2.44, "magnetic_order": "none"}, "notes_on_the_results": {"notes": ["In r²SCAN the valence-band top is at L, where G₀W₀'s band is too near its own top to tell which is higher.", "On 24 k-points, with the screening and the empty bands cut off at 100 eV, G₀W₀'s gap is an unconverged 3.90 eV between the final edge states. Extrapolating the mesh, from 12 and 24 points, changes that by −0.04 eV. The DFT code's own correction for the incomplete basis, taken from two further runs on that finer mesh, one without it and one with it and with the program's own choice of bands and screening cutoff, changes it by −0.31 eV. The numerical error is about ±0.25 eV, mostly from the basis. The basis's share of that error isn't measured for this crystal, but is taken as 40% of the correction, and at least 0.25 eV.", "The compact d levels of V converge very slowly with the basis in GW, so where they form a band edge, the gap rests on the DFT code's correction for that basis, and may be off by a few tenths of an eV. Its accuracy isn't established for V, where the error may be larger.", "As is usual, this G₀W₀ takes only the self-energy's diagonal, and linearises the quasiparticle equation. The weights Z are from the runs without the basis correction.", "The DFT code gives the quasiparticle levels and their correction for the basis, and our own scripts extrapolate them in k-points and interpolate them onto a denser mesh of k-points."]}, "run_times": {"this_property": ["G₀W₀@r²SCAN quasiparticle energies with their ground state (22 atoms, 12 k-points, 832 bands, 100 eV screening cutoff): 80 s on 4 vCPUs (AMD EPYC).", "G₀W₀@r²SCAN quasiparticle energies with their ground state (22 atoms, 24 k-points, 832 bands, 100 eV screening cutoff): 82 s on 16 vCPUs (AMD EPYC).", "r²SCAN single point with band energies (22 atoms, 45 k-points, bands at 6 k-points): 20 s on 4 vCPUs (AMD EPYC).", "G₀W₀@r²SCAN quasiparticle energies without the basis correction, with their ground state (22 atoms, 24 k-points, 832 bands, 100 eV screening cutoff): 3.4 min on 4 vCPUs (Intel Xeon).", "G₀W₀@r²SCAN quasiparticle energies with the basis correction, with their ground state (22 atoms, 24 k-points, 552 bands, 100 eV screening cutoff): 4.0 min on 4 vCPUs (Intel Xeon).", "Together these used 58 vCPU-minutes."]}}